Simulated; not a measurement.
{"formula": "TlLu(SeO4)2", "space_group": "P-3m1", "property": "refractive index and optical absorption", "method": {"name": "r²SCAN by independent particles, moved to HSE06's gap, without excitons, local fields, phonons or spin–orbit coupling", "program": "dft", "known_error": "In our tests on 54 crystals with direct gaps over 1.2 eV, it missed the refractive index measured below the gap by 3% on average, while Abbe numbers were about a quarter too high, and absorption near the edge was often only half the measured."}, "notes": ["If p, d or f levels of Tl form a band edge, spin–orbit coupling mixes them, which can brighten a weak or forbidden transition, though not one that parity forbids.", "r²SCAN puts lutetium's filled 4f level too high, so it may form the valence top here or mix into it, where a real crystal's doesn't.", "The remaining notes are on the crystal's structure and ground state.", "The gap in r²SCAN is typically 20 to 30% too narrow, by our tests."], "caution": "Some of these results are doubtful; see the notes after them.", "values": {"refractive_index_at_long_wavelengths": 1.71, "electronic_permittivity": 2.91, "refractive_index_at_589_nm": 1.73, "refractive_index_at_589_nm_by_polarisation": {"across c": 1.72, "along c": 1.75}, "birefringence_at_long_wavelengths": 0.025, "birefringence_at_589_nm": 0.025, "abbe_number": 45, "onset_of_direct_absorption_at_1_per_μm_eV": 6.29, "onset_above_band_gap_eV": 0.71, "onset_of_direct_absorption_at_10_per_μm_eV": 6.42, "direct_absorption_at_589_nm_per_μm": 0, "efficiency_of_an_ideal_solar_cell_0.5_μm_thick_by_direct_absorption_percent": 0.0}, "structure": {"cell": {"a": 5.619, "c": 7.904}, "sites": [["Tl", "1a", 0, 0, 0], ["Lu", "1b", 0, 0, 0.5], ["Se", "2d", "1/3", "2/3", 0.2546], ["O", "2d", "1/3", "2/3", 0.0508], ["O", "6i", 0.1752, 0.8248, 0.329]], "relaxed_in": "r²SCAN", "starting_structure": "a calculated one, made by putting other elements into a structure from the Materials Project or the Crystallography Open Database and relaxing it with the learned potential PET-OMat"}, "ground_state": {"method": "r²SCAN", "program": "dft", "energy_above_hull_meV_per_atom": 14, "magnetic_order": "none"}, "notes_on_the_results": {"notes": ["Every transition is moved up by 1.23 eV, which makes the least direct gap 6.01 eV, as in HSE06. The band gap in HSE06 is 5.58 eV, and without phonons nothing is absorbed between the two.", "The transition across r²SCAN's least direct gap, at A, is forbidden or nearly so: its Kane energy 2|p|²/m is under 0.01 eV. The first transition at that point whose mean Kane energy is 1 eV or more lies 0.26 eV higher.", "The polarisations' onsets lie close together: their spread, from where one reaches 1 per μm to where all do, is 0.04 eV.", "Up to 13 eV, the mean ε₂, smoothed by 0.1 eV, has peaks of 1.9 at 7.0 eV, 5.2 at 8.6 eV and 3.6 at 11.0 eV.", "Spin–orbit coupling, which is left out, narrows the least direct gap by 0.08 eV, and may move the onsets by as much.", "The onsets share the error of HSE06's gap. In our tests on crystals other than halides to which it gave 4 to 6 eV, HSE06 missed 14 measured band gaps by 0.4 eV on average, nearly always too narrow, and 28 edges of absorption by as much, either way.", "The remaining notes are on the crystal's structure and ground state.", "The crystal lies 14 meV per atom above another structure of this formula, one built by analogy with a form of TlAlSe₂O₈, in space group C2/m."]}, "run_times": {"this_property": ["HSE06 single point with band energies (12 atoms, 36 k-points, bands at 3 k-points): 17 s on 16 vCPUs (Intel Xeon).", "r²SCAN single point with independent-particle optics (12 atoms, 100 k-points, 108 bands, k·p interpolation between the k-points): 94 s on 4 vCPUs (Intel Xeon).", "r²SCAN single point with independent-particle optics (12 atoms, 100 k-points, 1 k-point for the optics, 32 empty bands): 31 s on 4 vCPUs (Intel Xeon).", "Together these used 13 vCPU-minutes."]}}